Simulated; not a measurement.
{"formula": "Cu3Sn", "space_group": "P6_3/mmc", "property": "phonon spectrum", "method": {"name": "harmonic phonons by finite displacements in r²SCAN", "program": "The DFT code for the forces and phonopy 4.13 for the interpolation, with our own scripts for the force constants and sums", "known_error": "In our tests on crystals that r²SCAN makes metals without moments, the entropy at 298 K was typically 2% from the measured one and at worst 13% too low (13 crystals), the highest optical frequency at Γ, without any longitudinal shift, typically 4% and at worst 14% (14), and the zone's boundary wasn't tested."}, "notes": ["The force constants are from frozen waves at 6 distinct wavevectors, on a superlattice that is at least 11 Å across.", "The electrons are smeared by 0.15 eV, which weakens any anomaly that comes from the Fermi surface.", "The sums over the modes are given whether or not the crystal survives to each temperature, and leave out anharmonicity, thermal expansion and the electrons' part.", "The k-points can move a metal's low modes far: in our tests a denser mesh raised one by half in one metal, and made a large imaginary one real in another.", "An instability that the Fermi surface causes between the calculated wavevectors could be missed, as could a weak one to a uniform strain.", "The Debye temperature is that of a Debye spectrum with the same mean frequency, and can lie far from the usual one, which rests on the sound waves.", "The dispersion's lines are in the reciprocal axes of the conventional cell, and run from Γ up to the wave that doubles the primitive cell. A point with * is interpolated, which is least sure for the lowest branches, and can make a real mode imaginary.", "The values leave out spin–orbit coupling.", "The remaining notes are on the crystal's structure and ground state.", "r²SCAN puts grey tin, the reference for Sn, about 0.1 eV per atom too far below white tin, the metal (against the real difference in Mehl et al., arXiv:2010.07168). So a metal's formation energy can be about 0.1 eV too high for each Sn atom, as our fit to measured intermetallics also finds, with a wide scatter. That changes its energy above the hull only where elemental Sn is a competing phase."], "structure": {"cell": {"a": 5.512, "c": 4.27}, "sites": [["Cu", "6h", 0.8446, 0.6892, 0.25], ["Sn", "2c", "1/3", "2/3", 0.25]], "relaxed_in": "r²SCAN", "starting_structure": "a calculated one from the Materials Project"}, "values": {"has_imaginary_modes": false, "highest_frequency_cm-1": 221, "optical_frequencies_at_gamma_cm-1": [87, 87, 105, 113, 113, 114, 121, 121, 131, 131, 141, 155, 158, 171, 171, 177, 177, 177, 198, 198, 221], "frequencies_at_zone_boundary_cm-1": {"M": [44, 70, 77, 79, 79, 86, 86, 108, 115, 121, 130, 130, 133, 151, 155, 160, 162, 162, 173, 177, 178, 181, 198, 204], "L": [46, 46, 71, 71, 107, 107, 108, 108, 116, 116, 122, 122, 135, 135, 143, 143, 171, 171, 185, 185, 189, 189, 201, 201], "A": [83, 83, 83, 83, 106, 106, 106, 106, 109, 109, 120, 120, 128, 128, 128, 128, 161, 161, 189, 189, 208, 208, 208, 208]}, "dispersion_cm-1": {"(ζ, 0, 0)": {"ζ = 0": [0, 0, 0, 87, 87, 105, 113, 113, 114, 121, 121, 131, 131, 141, 155, 158, 171, 171, 177, 177, 177, 198, 198, 221], "ζ = 1/8*": [15, 20, 35, 86, 88, 104, 109, 111, 114, 117, 120, 131, 133, 141, 157, 158, 171, 172, 173, 176, 179, 196, 197, 219], "ζ = 1/4*": [29, 39, 63, 83, 89, 99, 99, 109, 111, 115, 118, 132, 135, 145, 158, 159, 166, 172, 175, 177, 181, 188, 192, 215], "ζ = 3/8*": [39, 57, 76, 81, 88, 88, 89, 109, 116, 118, 120, 133, 133, 149, 157, 160, 161, 172, 172, 175, 180, 186, 191, 209], "ζ = 1/2": [44, 70, 77, 79, 79, 86, 86, 108, 115, 121, 130, 130, 133, 151, 155, 160, 162, 162, 173, 177, 178, 181, 198, 204]}, "(ζ, ζ, 0)": {"ζ = 0": [0, 0, 0, 87, 87, 105, 113, 113, 114, 121, 121, 131, 131, 141, 155, 158, 171, 171, 177, 177, 177, 198, 198, 221], "ζ = 1/6*": [34, 45, 65, 88, 89, 96, 98, 104, 109, 116, 122, 127, 139, 146, 156, 158, 165, 173, 177, 177, 181, 185, 190, 214], "ζ = 1/4*": [48, 64, 64, 86, 89, 89, 91, 93, 119, 121, 125, 128, 142, 148, 152, 159, 161, 170, 171, 174, 183, 185, 189, 206], "ζ = 1/3*": [58, 58, 80, 80, 86, 87, 88, 88, 114, 123, 138, 138, 139, 139, 159, 159, 161, 164, 168, 168, 180, 192, 192, 199], "ζ = 1/2": [44, 70, 77, 79, 79, 86, 86, 108, 115, 121, 130, 130, 133, 151, 155, 160, 162, 162, 173, 177, 178, 181, 198, 204]}, "(0, 0, ζ)": {"ζ = 0": [0, 0, 0, 87, 87, 105, 113, 113, 114, 121, 121, 131, 131, 141, 155, 158, 171, 171, 177, 177, 177, 198, 198, 221], "ζ = 1/8*": [24, 24, 45, 88, 88, 103, 111, 111, 114, 118, 118, 130, 130, 139, 145, 163, 165, 165, 182, 182, 184, 203, 203, 217], "ζ = 1/4": [47, 47, 86, 90, 90, 103, 106, 106, 114, 114, 114, 125, 125, 130, 135, 153, 153, 172, 190, 192, 192, 206, 208, 208], "ζ = 3/8*": [66, 66, 93, 93, 100, 100, 105, 111, 113, 113, 115, 121, 121, 128, 132, 140, 140, 182, 187, 192, 202, 202, 211, 211], "ζ = 1/2": [83, 83, 83, 83, 106, 106, 106, 106, 109, 109, 120, 120, 128, 128, 128, 128, 161, 161, 189, 189, 208, 208, 208, 208]}}, "density_of_states": {"bin_width_cm-1": 20, "percent_of_modes": [0, 1, 6, 5, 13, 15, 18, 11, 10, 15, 6, 0]}, "mean_frequency_cm-1": 133, "mean_frequency_by_element_cm-1": {"Cu": 135, "Sn": 126}, "debye_temperature_of_the_mean_frequency_K": 254, "widest_gap_cm-1": 0, "zero_point_energy_meV_per_atom": 24.6, "vibrational_free_energy_meV_per_atom": {"50 K": 24, "100 K": 19, "200 K": -4, "298 K": -39, "600 K": -188, "1000 K": -447}, "vibrational_entropy_J_per_K_mol_atoms": {"50 K": 4.6, "100 K": 14.4, "200 K": 29.0, "298 K": 38.4, "600 K": 55.5, "1000 K": 68.1}, "isochoric_heat_capacity_J_per_K_mol_atoms": {"50 K": 9.4, "100 K": 18.4, "200 K": 23.0, "298 K": 24.0, "600 K": 24.7, "1000 K": 24.9}, "isochoric_specific_heat_at_298_K_J_per_g_K": 0.311, "mean_on_site_force_constant_N_per_m": {"Cu": 76, "Sn": 126}, "rms_displacement_along_one_axis_at_298_K_Å": {"Cu": 0.106, "Sn": 0.086}, "rms_displacement_along_one_axis_at_0_K_Å": {"Cu": 0.048, "Sn": 0.037}, "rms_displacement_by_axis_at_298_K_Å": {"Cu": {"c": 0.09, "perpendicular to c": 0.113}, "Sn": {"c": 0.089, "perpendicular to c": 0.085}}}, "measured": ["Measured on Cu3Sn (phase not stated): heat capacity 101 J/(mol K) (298 K)."], "ground_state": {"method": "r²SCAN", "program": "dft", "energy_above_hull_meV_per_atom": 26, "magnetic_order": "none"}, "notes_on_the_results": {"notes": ["The zone's boundary is listed only where a wave doubles the cell. The softest mode there has 70% of its kinetic energy on Cu and 30% on Sn, and moves the atoms mostly perpendicular to c. Cu moves furthest.", "The spectrum has no gap wider than 6 cm⁻¹."]}, "run_times": {"this_property": ["r²SCAN single point, 9 runs: from 19 s (8 atoms, 1,200 k-points) to 5.9 min (16 atoms, 600 k-points) on 4 vCPUs, summing to 37 min.", "r²SCAN single point, 9 runs: from 32 s (8 atoms, 1,200 k-points) to 6.8 min (32 atoms, 300 k-points) on 16 vCPUs, summing to 20 min.", "r²SCAN single point, 3 runs (32 atoms, 300 k-points): 8 s each on one H100 GPU, summing to 24 s.", "phonopy, phonon spectrum and thermal properties from given force constants (8 atoms): 1 s on 4 vCPUs (Intel Xeon).", "phonopy, phonon density of states from given force constants (8 atoms): 3 s on 4 vCPUs (AMD EPYC).", "phonopy, phonon dispersion from given force constants (8 atoms): 1 s on 4 vCPUs (Intel Xeon).", "Together these used 7.7 vCPU-hours and 24 s of an H100."]}}